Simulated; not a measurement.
{"formula": "Y8SeS3", "space_group": "R-3m", "property": "band gap", "method": {"name": "HSE06, without phonons or spin–orbit coupling", "program": "dft", "known_error": "In our tests HSE06 left no gap in two magnets that are measured to have one of about 1 eV or more."}, "notes": ["The calculation keeps the crystal's symmetry, so it could miss a gap that needs orbitals or charges to order, or atoms to pair."], "caution": "The crystal's structure or ground state is in some doubt; see the notes after the results.", "structure": {"cell": {"a": 7.614, "c": 18.85}, "sites": [["Y", "6c", 0, 0, 0.2474], ["Y", "18h", 0.1621, 0.8379, 0.579], ["Se", "3a", 0, 0, 0], ["S", "9e", 0.5, 0, 0]], "relaxed_in": "r²SCAN+rVV10", "starting_structure": "a calculated one from the Alexandria database"}, "values": {"band_gap_eV": 0.0}, "ground_state": {"method": "r²SCAN+rVV10", "program": "dft", "energy_above_hull_meV_per_atom": 51, "band_gap_eV": 0.0, "magnetic_order": "antiferromagnetic"}, "notes_on_the_results": {"notes": ["The remaining notes are on the crystal's structure and ground state.", "Only some starts reach its moments, and DFT often gives such a metal moments that the real one lacks, so this one's may not be real."]}, "run_times": {"this_property": ["HSE06 single point with band energies (12 atoms, 4×4×4 k-mesh, bands at 4 k-points, spin-polarised): 2.1 min on 16 vCPUs (AMD EPYC)."]}}